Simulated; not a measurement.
{"formula": "Mn2Co4GaSi", "space_group": "R-3m", "property": "surface energy and work function", "of": {"face": "(0 0 0 1)", "termination": "half a plane of Ga, with Co at 0.87 Å beneath it as cut"}, "method": {"name": "r²SCAN on a slab", "program": "dft", "known_error": "In our r²SCAN tests on four faces of Fe and Ni, work functions were 0.25 to 1.0 eV too low, and Fe's mean surface energy matched measurement; other magnets' are untested."}, "notes": ["The slab was started in the crystal's magnetic order, and no other was tried at the face.", "The surface stress is rough: in our test on one face of a metal, it went from 0.8 to 1.9 N/m with the mesh and the thickness.", "The moments are sizes, for each element's outermost atoms, however deep those lie. Each is within a sphere whose radius is about 0.4 of its atom's shortest bond, so a change in that bond at the face changes the value by that alone.", "The cut leaves half of one plane on each side, and a face that ends in a whole plane can have very different values.", "The cut breaks 29.2 Co–Ga (2.46 to 2.49 Å), 21.9 Mn–Ga (2.81 Å) and 14.6 Mn–Co (2.48 Å) bonds per nm², for the two new faces together.", "The slab is bare and stoichiometric. A learned potential (PET-OMat) chose its cut and starting positions, from which r²SCAN relaxed it. A reconstruction may have been missed, and no other thickness was tried.", "The remaining notes are on the crystal's structure and ground state.", "r²SCAN can give a metal moments that are too large, or that the real one lacks, and can choose the wrong order."], "values": {"surface_energy_J_per_m2": 2.67, "work_function_eV": 4.57, "tensile_surface_stress_averaged_over_directions_N_per_m": 1.2, "outer_atoms_move_out_from_slab_middle_A": {"Ga": -0.12}, "moment_within_spheres_of_topmost_atoms_μB": {"Co": 1.55, "Mn": 3.17}, "their_moment_within_spheres_in_the_crystal_μB": {"Co": 0.97, "Mn": 2.97}}, "structure": {"cell": {"a": 3.977, "c": 19.493}, "sites": [["Mn", "6c", 0, 0, 0.2506], ["Co", "6c", 0, 0, 0.1276], ["Co", "6c", 0, 0, 0.3781], ["Ga", "3a", 0, 0, 0], ["Si", "3b", 0, 0, 0.5]], "relaxed_in": "r²SCAN", "starting_structure": "a guess, made by putting other elements into another crystal's structure, and relaxing or resizing it with learned potentials", "slab": {"atoms": 32, "thickness_A": 13.0, "surface_cell": {"a": 3.98, "b": 6.89, "gamma": 90.0}}}, "ground_state": {"method": "r²SCAN", "program": "dft", "energy_above_hull_meV_per_atom": 0, "magnetic_order": "ferromagnetic"}, "notes_on_the_results": {"notes": ["Another cut of this face gives 2.73 J/m², as the mean of its two sides."]}, "run_times": {"this_property": ["The learned potential PET-OMat, first guess at the structure, which DFT may not use (8 atoms): 10 s on 4 vCPUs (AMD EPYC).", "The learned potential PET-OMat, screening and relaxations of candidate slabs, 3 runs (at most 96 atoms): from 29 s (1 face) to 3.2 min (15 faces) on 16 vCPUs, summing to 4.8 min.", "r²SCAN relaxation in a fixed cell, 5 runs (spin-polarised, cell with vacuum): from 17 s (16 atoms, 100 k-points, 5 steps) to 7.0 min (64 atoms, 30 k-points, 8 steps) on 16 vCPUs, summing to 18 min.", "r²SCAN single point, 10 runs (spin-polarised): from 16 s (16 atoms, 196 k-points, cell with vacuum) to 7.2 min (32 atoms, 112 k-points, cell with vacuum) on 16 vCPUs, summing to 21 min.", "Together these used 12 vCPU-hours.", "These runs were for 5 cuts of its faces together."]}}